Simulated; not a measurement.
{"material": "amorphous Si₂₃Sb₂₁Ag₅Te₅₁", "family": "infrared chalcogenide glasses", "design": {"base": "Te", "second": "Si", "second_percent": 23, "third": "Sb", "third_percent": 21, "fourth": "Ag", "fourth_percent": 5}, "nominal_atomic_percent": {"Ag": 5.0, "Sb": 21.0, "Si": 23.0, "Te": 51.0}, "method": "One cell of this glass, which learned potentials quenched from the melt and DFT then relaxed. One cell's values scatter about the glass's. The melts were cooled under a load, which was chosen to bring six trial glasses near their measured densities. So fast a quench leaves more disorder than a real glass has, and the composition may really crystallise or unmix. VASP then calculated the cells in r²SCAN+rVV10 at one k-point, without spin. A learned potential proposes how the ions follow a strain or a field, and directions in which it slides are pinned. That can leave one cell's modulus a fifth too high. The moduli are Voigt's averages, an upper bound. Neighbours are counted within 0.4 Å of the sum of their covalent radii but not across four-membered rings, and their means are over the atoms. The mean bond length averages each kind of bond's median. The formation energy is from the elements' crystals and molecules, with no correction. The electrons' responses are plain r²SCAN's. The spectrum is of independent electrons on a finer mesh, with the empty bands raised by HSE06's shift. Tauc's line is fitted where α is 100,000 to 400,000 per cm. The index is at 1550 nm, from that spectrum alone. The index leaves out the defects' absorption, below the Tauc gap or under 0.25 eV in r²SCAN. A nearly gapless cell's index can be a fifth from the others'.", "check_against_measurements": {"summary": "Against measurements on chalcogenide films and glasses, this method's mean error, and its root-mean-square error in a change, were: density 3% low and 4% (32 cases, and 1 with no value); Young's modulus 14% low and 20% (32 cases); index 7% high and 11% (18 cases); dielectric constant κ 4% high and 24% (8 cases, and 2 with no value); Tauc gap 22% low and 29% (27 cases). Over amorphous materials of all sorts, they were 1% high and 2% for 50 bond lengths, and 1% high and 13% for 53 coordination numbers. Between like materials the Tauc gap did no better than predicting no change. There were too few cases to judge dielectric constant κ. No formation energy or thermal conductivity was compared.", "properties": {"density": {"bar": "met", "least_change_taken_as_resolved": "10%"}, "Young's modulus": {"bar": "missed, with an error in a change of 20%, against a bar of 13% and 44% for predicting no change", "least_change_taken_as_resolved": "22%"}, "refractive index": {"bar": "missed, with an error in a change of 11%, against a bar of 3.5% and 22% for predicting no change", "least_change_taken_as_resolved": "13%"}, "mean bond length": {"bar": "missed, with an error in a change of 2.7% among films, against a bar of 2% and 22% for predicting no change", "least_change_taken_as_resolved": "4%"}, "mean coordination number": {"bar": "missed, with an error in a change of 13% (15% among films), against a bar of 10% and 69% for predicting no change", "least_change_taken_as_resolved": "17%"}}, "failed": {"Tauc gap, between like materials": "an error in a change of 29%, against a bar of 9% and 24% for predicting no change"}}, "atoms_in_the_cell": {"Ag": 5, "Sb": 21, "Si": 23, "Te": 51}, "density_g_per_cm3": 5.216, "youngs_modulus_gpa": 25.04, "mean_coordination": 3.02, "mean_bond_length_angstrom": 2.701, "formation_energy_ev_per_atom": 0.066, "refractive_index": 4.259, "tauc_gap_ev": 0.8, "bulk_modulus_gpa": 18.75, "shear_modulus_gpa": 9.801, "hse06_gap_between_levels_at_gamma_ev": 0.472, "failures": ["It gave no response to a field. Its gap in r²SCAN is under 0.25 eV, which is too narrow for a finite field."], "structure_from_the_learned_potential": {"cubic_cell_side_angstrom": 14.648, "positions_angstrom": {"Ag": [[6.992, 6.977, 5.594], [8.567, 11.703, 9.759], [8.303, 12.604, 4.977], [10.944, 13.225, 6.201], [7.993, 9.654, 2.042]], "Sb": [[10.735, 11.668, 0.543], [4.44, 6.139, 3.48], [9.063, 3.513, 7.213], [11.466, 6.848, 10.332], [12.243, 2.998, 1.175], [4.228, 1.932, 7.646], [3.481, 8.206, 11.996], [11.513, 5.103, 7.17], [4.409, 8.807, 0.099], [3.488, 1.299, 14.142], [1.819, 12.672, 14.027], [2.04, 2.031, 5.718], [9.487, 9.228, 6.412], [9.521, 0.896, 13.176], [14.416, 13.008, 9.548], [4.466, 9.875, 7.811], [7.471, 1.834, 4.132], [0.451, 2.339, 8.537], [8.239, 4.198, 11.117], [11.626, 2.331, 3.952], [4.07, 12.446, 10.819]], "Si": [[0.699, 6.993, 1.687], [0.797, 13.214, 4.157], [1.605, 12.784, 7.662], [0.69, 0.631, 10.479], [4.545, 3.564, 0.29], [13.649, 11.684, 3.995], [0.792, 14.398, 6.163], [13.596, 8.063, 2.85], [5.628, 14.589, 13.482], [4.196, 12.621, 2.166], [3.044, 7.003, 1.422], [3.256, 0.154, 1.847], [12.101, 7.585, 14.268], [9.766, 12.913, 13.104], [11.242, 0.671, 0.478], [4.617, 4.515, 12.81], [3.845, 12.455, 8.228], [9.385, 3.619, 3.622], [1.051, 10.631, 6.856], [2.662, 4.906, 0.492], [10.916, 9.556, 13.683], [11.156, 10.019, 11.409], [13.556, 10.325, 5.917]], "Te": [[5.434, 9.724, 10.576], [13.052, 3.998, 9.599], [9.498, 3.894, 1.085], [11.062, 12.518, 10.912], [2.48, 10.746, 1.481], [11.887, 1.517, 11.209], [3.157, 0.647, 10.58], [4.964, 6.662, 7.451], [13.331, 8.943, 10.764], [2.118, 4.857, 12.652], [0.736, 0.063, 2.132], [5.6, 3.176, 10.929], [14.393, 1.461, 12.618], [4.029, 1.682, 3.644], [8.456, 9.08, 14.05], [14.633, 7.749, 13.994], [6.665, 14.196, 11.177], [13.636, 10.38, 1.874], [5.559, 14.059, 7.327], [12.796, 13.42, 14.401], [13.336, 4.115, 5.293], [11.649, 10.892, 7.509], [0.201, 6.031, 8.636], [6.324, 4.424, 1.807], [13.476, 7.86, 5.354], [5.826, 6.727, 12.798], [1.782, 9.211, 8.783], [11.556, 6.879, 1.977], [2.674, 6.866, 5.895], [9.144, 1.965, 9.642], [7.631, 11.653, 12.515], [9.37, 8.738, 10.184], [8.874, 0.457, 6.224], [6.008, 3.53, 5.952], [9.731, 14.393, 2.318], [0.793, 4.488, 2.146], [8.19, 5.792, 8.763], [12.225, 13.766, 3.814], [6.578, 12.197, 2.698], [13.209, 0.147, 7.394], [7.512, 11.06, 7.334], [7.3, 0.768, 0.482], [2.741, 9.744, 5.081], [3.253, 12.681, 4.665], [4.685, 12.3, 14.045], [5.859, 8.55, 3.593], [11.182, 5.685, 12.895], [9.874, 10.433, 3.933], [1.495, 11.181, 11.616], [2.41, 4.444, 9.177], [9.416, 5.835, 4.866]]}}, "structure_relaxed_by_dft": {"cubic_cell_side_angstrom": 14.832, "positions_angstrom": {"Ag": [[6.741, 6.375, 5.632], [8.785, 11.973, 9.938], [8.262, 12.756, 5.107], [10.965, 13.372, 6.118], [7.908, 9.729, 2.12]], "Sb": [[10.954, 11.813, 0.543], [4.341, 6.119, 3.464], [9.354, 3.61, 7.304], [11.557, 6.929, 10.467], [12.321, 2.969, 1.288], [4.309, 1.955, 7.731], [3.583, 8.324, 12.18], [11.844, 5.174, 7.315], [4.512, 8.911, 0.094], [3.606, 1.327, 14.366], [1.782, 12.726, 14.284], [2.148, 2.05, 5.741], [9.68, 9.467, 6.584], [9.667, 0.86, 13.382], [14.578, 13.281, 9.55], [4.48, 10.001, 7.962], [7.683, 1.836, 4.204], [0.481, 2.367, 8.484], [8.366, 4.221, 11.21], [11.727, 2.375, 4.096], [4.022, 12.735, 10.996]], "Si": [[0.725, 7.092, 1.659], [0.86, 13.433, 4.162], [1.624, 12.953, 7.719], [0.72, 0.703, 10.498], [4.606, 3.637, 0.241], [13.89, 11.902, 4.017], [0.899, 14.577, 6.188], [13.846, 8.22, 2.874], [5.741, 14.761, 13.708], [4.243, 12.758, 2.086], [3.079, 7.075, 1.338], [3.335, 0.143, 1.891], [12.257, 7.723, 14.45], [9.88, 13.039, 13.307], [11.405, 0.617, 0.523], [4.684, 4.567, 12.919], [3.853, 12.619, 8.387], [9.501, 3.718, 3.709], [1.068, 10.811, 6.913], [2.688, 4.965, 0.428], [11.053, 9.691, 13.879], [11.279, 10.147, 11.592], [13.755, 10.548, 5.963]], "Te": [[5.446, 9.962, 10.737], [13.365, 4.054, 9.701], [9.63, 3.94, 1.16], [11.258, 12.67, 11.154], [2.569, 10.759, 1.46], [11.996, 1.629, 11.198], [3.205, 0.759, 10.691], [4.553, 6.532, 7.474], [13.446, 9.027, 10.921], [2.159, 4.862, 12.748], [0.796, 0.167, 2.172], [5.736, 3.199, 11.074], [14.511, 1.559, 12.596], [4.217, 1.537, 3.757], [8.584, 9.223, 14.304], [14.8, 7.875, 14.168], [6.712, 14.302, 11.372], [13.86, 10.562, 1.917], [5.547, 14.23, 7.409], [13.01, 13.612, 14.556], [13.488, 4.254, 5.27], [11.851, 11.186, 7.559], [0.44, 6.183, 8.901], [6.298, 4.501, 1.845], [13.547, 8.09, 5.393], [5.91, 6.783, 12.862], [1.776, 9.465, 8.925], [11.762, 7.062, 2.006], [2.397, 6.955, 5.846], [9.201, 1.983, 9.717], [7.751, 11.73, 12.712], [9.498, 8.846, 10.308], [8.935, 0.39, 6.321], [6.234, 3.498, 6.033], [9.924, 14.49, 2.394], [0.813, 4.568, 2.091], [8.391, 5.824, 8.854], [12.436, 13.994, 3.838], [6.581, 12.277, 2.815], [13.463, 0.205, 7.386], [7.678, 11.246, 7.596], [7.479, 0.708, 0.505], [2.726, 9.874, 5.146], [3.281, 12.787, 4.628], [4.728, 12.483, 14.24], [5.986, 8.364, 3.789], [11.304, 5.823, 13.086], [9.78, 10.572, 4.044], [1.43, 11.413, 11.835], [2.526, 4.488, 9.442], [9.451, 5.918, 5.002]]}}, "run_times": ["melt and quench on the learned potential PET-MAD-S 1.6, 6 runs (100 atoms): 2,780 to 3,892 s each on 4 vCPUs (AMD EPYC, Intel Xeon).", "r²SCAN+rVV10 relaxation in VASP, 6 runs (100 atoms): 429 to 1,448 s each on 16 vCPUs (AMD EPYC, Intel Xeon).", "r²SCAN response to a field in VASP, with no result, 3 runs: 73 to 5,044 s each on 16 vCPUs (AMD EPYC, Intel Xeon).", "r²SCAN+rVV10 elastic constants in VASP, 6 runs (100 atoms): 790 to 1,219 s each on 16 vCPUs (AMD EPYC, Intel Xeon).", "HSE06 levels in VASP, 4 runs (100 atoms): 159 to 237 s each on 16 vCPUs (AMD EPYC, Intel Xeon).", "r²SCAN optical spectrum in VASP, 4 runs (100 atoms): 447 to 820 s each on 16 vCPUs (AMD EPYC, Intel Xeon).", "r²SCAN response to a field in VASP (100 atoms): 4,628 s on 16 vCPUs (AMD EPYC).", "r²SCAN+rVV10 force constants in VASP (100 atoms): 667 s on 16 vCPUs (AMD EPYC)."]}